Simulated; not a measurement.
{"formula": "ReGa5", "space_group": "Cmce", "property": "relaxed structure and formation energy", "method": {"name": "r²SCAN", "program": "our DFT code", "known_error": "On alloys and other crystals with few anions or none in our tests, it missed measured formation enthalpies by 0.05 eV per atom and volumes by 1.5% on average. Its competing phases and elements may have used any of our builds. Put on one zero, their energies agreed within 0.13 meV per atom in nine of ten, but about one magnetic run in fifty ended in another state."}, "notes": ["A learned potential took the relaxation's first steps, and DFT finished it. No distortion of lower symmetry was looked for, except any that an order of spins or orbitals brings, so the crystal may be unstable against one.", "The values with spin–orbit coupling rest on a further run, with no atom moved. All the others leave it out. In our tests on six compounds, our DFT code and VASP differed by 0.01 eV per atom on average in the coupling's effect on the formation energy.", "The hull is built from a list of measured and predicted phases of these elements, in the same method. Most of those were relaxed by a learned potential and then loosely by DFT, which in a few left the potential's cell as it was.", "In our tests the cohesive energies of 22 transition metals missed by 0.4 eV per atom on average, and a compound carries its elements' errors in proportion.", "The states at the Fermi level are averaged over about 0.1 eV.", "A label such as Ga1 counts that element's sites, in the structure's order.", "The formation energy is relative to hcp Re and α-Ga.", "Our list of phases has no other structure of this formula, so none was compared."], "values": {"formation_energy_eV_per_atom": -0.12, "energy_above_hull_meV_per_atom": 1, "cohesive_energy_eV_per_atom": 3.74, "band_gap_eV": 0.0, "states_at_fermi_level_per_eV_per_atom": 0.22, "unenhanced_sommerfeld_coefficient_mJ_per_K2_per_mol_of_atoms": 0.51, "density_g_per_cm3": 8.25, "volume_Å3_per_atom": 17.93, "magnetic_order": "none", "formation_energy_with_spin_orbit_eV_per_atom": -0.106, "band_gap_with_spin_orbit_eV": 0.0, "states_at_fermi_level_with_spin_orbit_per_eV_per_atom": 0.21, "dimensions_of_bonding": 3, "is_polar": false, "nearest_neighbours_Å": {"Ga–Ga": 2.38, "Re–Ga": 2.48}, "neighbours": {"Re": "9 Ga at 2.48 to 2.63 Å and 1 Re at 3.19 Å", "Ga1": "2 Re at 2.48 Å (180° apart) and 8 Ga at 2.91 to 3.19 Å", "Ga2": "7 Ga (1 at 2.38 and 6 at 2.68 to 3.10 Å) and 1 Re at 2.61 Å", "Ga3": "2 Re at 2.52 and 2.55 Å and 8 Ga at 2.68 to 3.11 Å", "Ga4": "8 Ga (1 at 2.40 and 7 at 2.78 to 3.19 Å) and 2 Re at 2.61 and 2.63 Å"}, "lowest_mixture_of_other_formulas": [{"formula": "ReGa4", "space_group": "Im-3m", "share_of_atoms": 0.833, "formation_energy_eV_per_atom": -0.145, "structure_is_by_analogy": true}, {"formula": "Ga", "share_of_atoms": 0.167}], "energy_above_that_mixture_meV_per_atom": 1}, "structure": {"cell": {"a": 9.192, "b": 10.049, "c": 9.32}, "sites": [["Re", "8f", 0, 0.1582, 0.0124], ["Ga", "8c", 0.25, 0.25, 0], ["Ga", "8f", 0, 0.0901, 0.5832], ["Ga", "8f", 0, 0.2145, 0.2792], ["Ga", "16g", 0.1513, 0.013, 0.8346]], "relaxed_in": "r²SCAN", "before_relaxation": {"source": "a calculated one from the Materials Cloud three-dimensional crystals database, as copied in the data set Massive Atomic Diversity", "space_group": "Cmce", "cell": {"a": 9.178, "b": 9.968, "c": 9.269}, "sites": [["Re", "8f", 0, 0.1574, 0.0121], ["Ga", "8c", 0.25, 0.25, 0], ["Ga", "8f", 0, 0.0903, 0.5853], ["Ga", "8f", 0, 0.2086, 0.2815], ["Ga", "16g", 0.1558, 0.0131, 0.8385]]}}, "notes_on_the_results": {"notes": ["No lower state came from starting with parallel or opposed spins."]}, "run_times": {"relaxation_and_ground_state": ["The learned potential PET-MAD, first guess at the structure, which DFT may not use (24 atoms): 18 s on 4 vCPUs (AMD EPYC).", "Our DFT code, r²SCAN single point, 2 runs (24 atoms): 19 s (72 k-points, light settings) and 35 s (32 k-points, spin-polarised) on 4 vCPUs (AMD EPYC).", "Our DFT code, r²SCAN single point, 8 runs: from 13 s (24 atoms, 72 k-points, spin-polarised, light settings) to 27 s (48 atoms, 36 k-points, spin-polarised, light settings) on 16 vCPUs (AMD EPYC), summing to 2.7 min.", "Our DFT code, r²SCAN relaxation (24 atoms, 108 k-points, 7 steps): 30 s on 16 vCPUs (AMD EPYC).", "Our DFT code, r²SCAN single point with band energies (24 atoms, 108 k-points, bands at 109 k-points): 33 s on 16 vCPUs (AMD EPYC).", "Our DFT code, r²SCAN single point with density of states (24 atoms, 64 k-points, 512-point k-mesh for the density of states): 26 s on 16 vCPUs (AMD EPYC).", "Our DFT code, r²SCAN+SOC single point with density of states (24 atoms, 64 k-points, 512-point k-mesh for the density of states): 81 s on 16 vCPUs (AMD EPYC).", "Together these used 93 vCPU-minutes."]}}